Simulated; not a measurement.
{"formula": "C11H12N2O2", "space_group": "P2_1", "property": "spin–orbit splittings at the band edges", "method": {"name": "r²SCAN with spin–orbit coupling", "program": "dft", "known_error": "In our tests on 11 semiconductors with no atom heavier than tellurium, r²SCAN's split-off energies were typically 5% under the measured ones (in Carrier and Wei, arXiv:cond-mat/0403409), while its gaps are usually too narrow, and its spin splittings have had only one test against measurement (Sakano et al., arXiv:1205.3005)."}, "notes": ["The bands, and so the gap, were made self-consistent with spin–orbit coupling, with no atom moved.", "Coordinates of k are in the reciprocal axes of the conventional cell.", "The remaining notes are on the crystal's structure and ground state.", "In a crystal of molecules, the gap in r²SCAN+rVV10 was typically 35 to 45% narrower than by G₀W₀ in our tests."], "values": {"r²SCAN_gap_without_the_coupling_eV": 3.87, "r²SCAN_gap_with_the_coupling_eV": 3.86, "valence_top_at": "zone-boundary point k = (0.5, 0, 0)", "conduction_bottom_at": "near k = (0.46, 0, 0.29)", "valence_spin_splitting_meV": 0, "valence_spin_splitting_coefficient_α_eV_Å": "under 0.05", "conduction_spin_splitting_meV": 0}, "structure": {"cell": {"a": 4.799, "b": 9.873, "c": 10.199, "beta": 100.95}, "sites": [["C", "2a", 0.0109, 0, 0.3337], ["C", "2a", 0.0215, 0.6333, 0.4801], ["C", "2a", 0.1866, 0.0546, 0.9735], ["C", "2a", 0.2152, 0.699, 0.6024], ["C", "2a", 0.2043, 0.5602, 0.3946], ["C", "2a", 0.2492, 0.5875, 0.7083], ["C", "2a", 0.2716, 0.1861, 0.9519], ["C", "2a", 0.279, 0.9491, 0.9023], ["C", "2a", 0.4451, 0.2116, 0.8603], ["C", "2a", 0.4554, 0.9725, 0.8112], ["C", "2a", 0.4618, 0.605, 0.2107], ["H", "2a", 0.0515, 0.0334, 0.045], ["H", "2a", 0.1154, 0.2085, 0.5788], ["H", "2a", 0.1013, 0.7855, 0.6329], ["H", "2a", 0.2016, 0.2707, 1.0052], ["H", "2a", 0.2088, 0.7364, 0.2926], ["H", "2a", 0.2627, 0.6241, 0.8104], ["H", "2a", 0.2163, 0.846, 0.9189], ["H", "2a", 0.3058, 0.9836, 0.5091], ["H", "2a", 0.415, 0.7346, 0.579], ["H", "2a", 0.4356, 0.5237, 0.7082], ["H", "2a", 0.4686, 0.3896, 0.2413], ["H", "2a", 0.5101, 0.3142, 0.8431], ["O", "2a", 0.0936, 0.9098, 0.2668], ["O", "2a", 0.2854, 0.4429, 0.4208], ["N", "2a", 0.1397, 0.0374, 0.4575], ["N", "2a", 0.283, 0.6387, 0.2999]], "relaxed_in": "r²SCAN+rVV10", "starting_structure": "a measured one from the Crystallography Open Database"}, "ground_state": {"method": "r²SCAN+rVV10", "program": "dft", "energy_above_hull_meV_per_atom": 146, "magnetic_order": "none"}, "notes_on_the_results": {"notes": ["Without the coupling, neither edge is a threefold level that lies clear of the other bands, so no split-off energy is given.", "Spins at the valence edge: the band's two branches lie within 1 meV of each other. Near the zone-boundary point k = (0.5, 0, 0) they have no splitting that is linear in k, or one with a coefficient under 0.05 eV Å.", "Spins at the conduction edge: the band's two branches lie within 1 meV of each other. The edge lies 0.151 Å⁻¹ from the zone-boundary point k = (0.5, 0, −0.5), where time reversal makes them meet, and 12 meV lower than the band there. That is more than the splitting, so the edge has been moved by something else, and no linear coefficient describes it.", "The remaining notes are on the crystal's structure and ground state.", "Its volume ends 6% smaller than in the measured structure from which it began. The calculation leaves out thermal and zero-point expansion."]}, "run_times": {"this_property": ["r²SCAN single point, 2 runs (54 atoms): 7 s (20 k-points) and 34 s (84 k-points) on 16 vCPUs (Intel Xeon).", "r²SCAN single point with band energies, 3 runs (54 atoms, 20 k-points): from 9 s (bands at 9 k-points) to 21 s (bands at 63 k-points) on 16 vCPUs, summing to 49 s.", "r²SCAN+SOC single point with band energies (54 atoms, 20 k-points, with a search for the band edges over many further k-points): 60 s on 16 vCPUs (AMD EPYC).", "Together these used 40 vCPU-minutes."]}}